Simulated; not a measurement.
{"material": "amorphous Hf₅₁Ti₃₉Zr₁₀ oxide", "nominal_atomic_percent": {"Hf": 17.0, "O": 66.67, "Ti": 13.0, "Zr": 3.33}, "how_its_cells_were_made": "The learned potential PET-MAD-S 1.6 cooled 6 melts of about 100 atoms (starting temperature 4000 to 4300 K) at 88 to 280 K/ps, with its pressure corrected to DFT's, to 45% of their starting temperature, and then to 300 K in a few ps. VASP, in r²SCAN+rVV10 without spin, then relaxed each glass's atoms and volume at 0 K. Springs kept the hot anions from pairing. So fast a quench leaves more disorder than a real glass has, and the composition may really crystallise or unmix.", "cell": "Number 4 of 6. One cell's values scatter about the glass's.", "atoms_in_the_cell": {"Hf": 17, "O": 66, "Ti": 13, "Zr": 3}, "structure": {"method": "A learned potential's quench, last relaxed in r²SCAN+rVV10 by our DFT code.", "cubic_cell_side_angstrom": 10.671, "positions_angstrom": {"Hf": [[5.9, 8.94, 2.01], [7.48, 2.59, 2.26], [2.16, 5.93, 2.7], [1.28, 2.81, 4.27], [5.94, 9.74, 9.44], [8.82, 10.24, 7.59], [9.12, 9.91, 1.29], [8.55, 2.76, 5.34], [6.59, 7.74, 6.62], [0.12, 3.54, 1.22], [8.51, 10.21, 4.47], [7.96, 4.66, 8.43], [1.26, 10.38, 6.12], [1.42, 9.79, 2.98], [4.13, 3.2, 2.22], [0.69, 0.03, 9.7], [8.76, 1.87, 9.96]], "O": [[0.61, 6.25, 6.86], [5.3, 9.88, 3.79], [7.39, 3.49, 6.81], [7.98, 8.97, 5.97], [3.84, 2.24, 0.38], [7.24, 6.12, 7.34], [9.22, 4.85, 5.4], [10.01, 9.74, 3.2], [5.43, 9.38, 7.39], [3.16, 9.15, 1.51], [1.33, 5.01, 4.43], [1.35, 8.69, 10.02], [4.65, 7.48, 5.95], [3.26, 7.17, 3.86], [2.51, 6.58, 8.96], [0.09, 9.48, 7.85], [1.22, 0.81, 4.34], [8.07, 0.99, 1.04], [2.7, 0.27, 10.16], [1.47, 8.96, 4.86], [0.09, 5.45, 2.12], [7.39, 0.53, 8.84], [4.49, 2.92, 7.78], [8.18, 6.07, 2.34], [9.67, 6.98, 8.97], [3.11, 0.65, 2.7], [7.19, 8.89, 0.29], [9.9, 1.28, 8.24], [2.75, 6.42, 0.84], [9.55, 7.04, 4.24], [4.55, 8.35, 9.89], [6.57, 6.74, 4.6], [7.79, 0.97, 6.34], [4.47, 4.88, 5.61], [9.38, 10.23, 9.93], [2.16, 3.12, 6.26], [7.54, 8.59, 8.49], [5.39, 10.47, 0.74], [7.53, 3.88, 3.88], [10.49, 2.68, 5.88], [2.43, 8.89, 7.37], [1.01, 7.72, 2.56], [8.78, 3.39, 0.8], [7.15, 3.01, 9.27], [6.07, 3.94, 1.56], [3.47, 2.65, 4.16], [0.17, 2.0, 10.46], [7.33, 5.94, 10.11], [0.49, 10.41, 1.16], [9.45, 7.92, 0.79], [5.56, 7.01, 1.76], [7.68, 9.28, 2.78], [9.75, 3.89, 8.57], [1.8, 1.07, 8.05], [8.12, 1.39, 3.82], [4.89, 0.78, 8.85], [10.3, 2.9, 3.1], [4.12, 5.06, 2.95], [4.5, 4.98, 10.45], [5.34, 1.81, 5.64], [2.05, 3.62, 2.2], [3.42, 0.01, 5.61], [2.35, 3.44, 8.96], [0.95, 4.81, 10.53], [5.55, 1.8, 2.78], [9.95, 10.57, 5.8]], "Ti": [[2.6, 5.11, 9.96], [8.29, 7.55, 9.95], [8.0, 5.72, 4.04], [3.69, 0.37, 1.01], [3.97, 3.22, 6.0], [4.57, 0.82, 4.2], [3.89, 9.09, 6.41], [5.9, 5.55, 0.69], [4.66, 6.23, 4.4], [10.67, 5.91, 5.26], [3.39, 1.86, 9.15], [9.96, 7.01, 2.34], [2.96, 8.05, 0.01]], "Zr": [[6.3, 1.86, 7.6], [0.64, 2.84, 7.79], [0.86, 7.6, 8.3]]}}, "density": {"method": "The volume that VASP's r²SCAN+rVV10 gave after the learned potential's quench.", "known_error": "It was 4% from the measured density (root mean square) in 45 oxide glasses and dense films.", "g_per_cm3": 6.81}, "thermal_conductivity": {"method": "Calculated by the harmonic theory of Allen and Feldman, in r²SCAN+rVV10 without spin, by our plane-wave PAW DFT code. That relaxed the cell's atoms again at its volume, to 0.003 eV/Å, and found its force constants by perturbation theory, at 500 eV and Γ. They were interpolated to 4×4×4 wavevectors, with the long-ranged forces of the Born charges. A mode's diffusivity sums its couplings to the others by the heat flux, and we gave that sum's delta function a Gaussian's standard deviation of 1.2 meV, which is four spacings of the lower half of the modes. The modes have Bose–Einstein statistics, and the structure is frozen at every temperature. Anharmonicity, the long free paths of sound waves, any electrons' heat and a film's interfaces are left out.", "known_error": "It usually reads low, and it failed its check on films. For about 55 bulk oxide glasses at room temperature, it gave a median 0.8 of the measured value, and 0.65 to 1.1 for eight in ten. About a quarter of those were measured as diffusivities, which we multiplied by our own heat capacities. For 19 oxide and nitride films the median was 0.8 too, but that range was 0.5 to 1.6, and it predicted the changes between one laboratory's films no better than assuming none. In–Zn and In–Ga–Zn oxides read 0.45 to 0.75, and no oxide of Hf or Zr could be checked. Other temperatures are nearly unchecked, and the cold values can be much lower still, as Si₃N₄'s was at 100 K.", "at_300_k_w_per_m_k": 0.907, "along_x_y_and_z_at_300_k_w_per_m_k": [0.908, 0.853, 0.959], "by_temperature_w_per_m_k": {"100 K": 0.425, "150 K": 0.6, "200 K": 0.734, "250 K": 0.834, "300 K": 0.907, "400 K": 1.0, "500 K": 1.06, "600 K": 1.09}}, "dielectric_response": {"method": "Perturbation theory in r²SCAN+rVV10 by our DFT code, on a shifted 2×2×2 mesh, with the ions' part from the harmonic modes at Γ. One soft mode can dominate that part in a cell.", "known_error": "These weren't themselves checked against measurements. In 356 oxide cells both constants were a median 2% above those of a method in VASP, whose static constant erred by about 25% against measured oxides. That one was 1.6 to 1.8 times too high for five of nine films with much La or Zr, and only 0.4 to 0.6 of the four highest measured constants, those of Nb₂O₅, SrTa₂O₆, LaLuO₃ and a bismuth borate.", "electronic_dielectric_constant": 4.63, "static_dielectric_constant": 19.3, "mean_born_charges_e": {"Hf": 5.09, "O": -2.5, "Ti": 4.74, "Zr": 5.53}}, "notes_on_the_results": {"remarks": ["1 of the 6 melts showed Bragg peaks at first, and ended amorphous only when cooled again, faster."]}, "run_times": ["r²SCAN+rVV10 relaxation, perturbation theory with a field and Allen–Feldman sums in our DFT code (99 atoms): 695 s on 16 vCPUs (AMD EPYC)."]}